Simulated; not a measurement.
{"formula": "Zr2FeNiIr2Al2", "space_group": "P-4m2", "property": "altermagnetism and spin splitting", "method": {"name": "r²SCAN", "program": "dft", "known_error": "Its classing of a given order agreed with a second analysis for all 137 antiferromagnets in our tests, so it is as sure as the calculated order and structure."}, "notes": ["The values leave out spin–orbit coupling.", "The remaining notes are on the crystal's structure and ground state.", "r²SCAN puts the magnetic metals Cr, Fe and Co too low in energy beside many of their compounds, so one that has been made can seem unstable, most of all where that element is among its competing phases.", "r²SCAN can give a metal moments that are too large, or that the real one lacks, and can choose the wrong order."], "structure": {"cell": {"a": 4.424, "c": 6.171}, "sites": [["Zr", "2g", 0, 0.5, 0.25], ["Fe", "1a", 0, 0, 0], ["Ni", "1c", 0.5, 0.5, 0.5], ["Ir", "1b", 0.5, 0.5, 0], ["Ir", "1d", 0, 0, 0.5], ["Al", "2g", 0, 0.5, 0.7536]], "relaxed_in": "r²SCAN", "starting_structure": "a calculated one from the Open Quantum Materials Database"}, "values": {"is_altermagnet": false, "largest_spin_moment_within_a_sphere_μB": 1.86}, "ground_state": {"method": "r²SCAN", "program": "dft", "energy_above_hull_meV_per_atom": 67, "magnetic_order": "antiferromagnetic"}, "notes_on_the_results": {"notes": ["In the calculated order, spins are opposed in all of the Fe–Fe pairs at 4.42 Å and in all at 6.17 Å. The real crystal's pattern can be another.", "It isn't an altermagnet, since a translation takes one spin's atoms to the other's, which makes the two spins' bands the same at every k-point. None of the orders that were searched is one."]}}